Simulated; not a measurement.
{"series": "Ru adatoms on Pt(111), with a pseudomorphic cap beneath them", "what_changes": "the cap", "about": "These values are gathered from the members' own records, and the series may have further members that aren't given here. A pair of members is compared in the methods that have both. The methods disagree on it if two put it in opposite orders, each by more than any stated margin, and it's otherwise too close to tell if one is within that margin. Signs are counted likewise. A percentage is null where the mean size is within the margin. Agreement between methods doesn't show that they're right.", "quantities": [{"quantity": "barrier for hopping, in the easiest direction, in eV", "methods_and_checks": [{"for": ["none"], "about": "Plane-wave PAW in the DFT code. Sites and paths were searched on a learned potential that was corrected to each member's first method, and were converged in every semilocal one, while any hybrid's values are single points. A barrier for hopping is the highest saddle on the lowest route that was found from the adatom's lowest site to a copy of it, less that site's energy. On flat faces, mostly of metals, r²SCAN+rVV10's barriers have a median error of 26% against 87 measurements, which misses our mark of 20%."}, {"for": ["1 Cu layer", "1 Ru layer", "2 Ru layers", "1 Ag layer", "2 Ag layers"], "about": "Plane-wave PAW in the DFT code. Sites and paths were searched on a learned potential that was corrected to each member's first method, and were converged in every semilocal one, while any hybrid's values are single points. A barrier for hopping is the highest saddle on the lowest route that was found from the adatom's lowest site to a copy of it, less that site's energy. On flat faces, mostly of metals, r²SCAN+rVV10's barriers have a median error of 26% against 87 measurements, which misses our mark of 20%. No strained, capped, alloyed or partly covered metal was among them."}], "members": [{"member": "none", "note": "Its own record lists a doubt.", "r²SCAN+rVV10": 0.251, "PBEsol": 0.269, "RPBE": 0.246}, {"member": "1 Cu layer", "note": "Its own record lists a doubt, and the adatom is only metastable on the surface. A rearranged structure has an adsorption energy of -4.67 eV in r²SCAN+rVV10.", "r²SCAN+rVV10": 0.172, "PBEsol": 0.438, "RPBE": 0.067}, {"member": "1 Ru layer", "note": "Its own record lists a doubt.", "PBEsol": 0.64, "r²SCAN+rVV10": 0.515, "RPBE": 0.53}, {"member": "2 Ru layers", "r²SCAN+rVV10": 0.589, "PBEsol": 0.635, "RPBE": 0.592}, {"member": "1 Ag layer", "note": "Its own record lists a doubt.", "PBEsol": 0.06, "r²SCAN+rVV10": 0.052, "RPBE": 0.029}, {"member": "2 Ag layers", "note": "Its own record lists a doubt.", "PBEsol": 0.035, "r²SCAN+rVV10": 0.023, "RPBE": 0.064}], "agreement": {"margin": 0.02, "all methods": {"on_each_member's_sign": {"agree": 6, "disagree": 0}, "on_each_pair's_order": {"agree": 11, "disagree": 2, "too_close_to_tell": 2}}, "PBEsol against r²SCAN+rVV10": {"on_each_member's_sign": {"agree": 6, "disagree": 0}, "on_each_pair's_order": {"agree": 13, "disagree": 1, "too_close_to_tell": 1}, "mean_difference": 0.0792, "mean_absolute_difference_as_percent_of_the_mean_size": 29.7, "mean_absolute_difference_in_changes_between_members_as_percent_of_their_mean_size": 38.6}, "RPBE against r²SCAN+rVV10": {"on_each_member's_sign": {"agree": 6, "disagree": 0}, "on_each_pair's_order": {"agree": 13, "disagree": 1, "too_close_to_tell": 1}, "mean_difference": -0.0123, "mean_absolute_difference_as_percent_of_the_mean_size": 12.0, "mean_absolute_difference_in_changes_between_members_as_percent_of_their_mean_size": 19.8}}}, {"quantity": "adsorption energy, in eV", "methods_and_checks": ["Plane-wave PAW in the DFT code. Sites and paths were searched on a learned potential that was corrected to each member's first method, and were converged in every semilocal one, while any hybrid's values are single points. An adsorption energy is from the clean slab and the free atom, and is negative where the atom binds. Against 26 measured adsorption energies of metal atoms, nearly all on metals, r²SCAN+rVV10's median error is 26% (0.53 eV; always guessing the measured median gives 15%), and it binds too strongly in 21. That misses our mark of 10%."], "members": [{"member": "none", "note": "Its own record lists a doubt.", "r²SCAN+rVV10": -4.816, "PBEsol": -5.271, "RPBE": -4.066}, {"member": "1 Cu layer", "note": "Its own record lists a doubt, and the adatom is only metastable on the surface. A rearranged structure has an adsorption energy of -4.67 eV in r²SCAN+rVV10.", "r²SCAN+rVV10": -3.998, "PBEsol": -4.658, "RPBE": -3.028}, {"member": "2 Cu layers", "note": "Its own record lists a doubt, and the adatom is only metastable on the surface. A rearranged structure has an adsorption energy of -5.48 eV in PBEsol.", "PBEsol": -4.987, "r²SCAN+rVV10": -4.273, "RPBE": -3.257}, {"member": "1 Ru layer", "note": "Its own record lists a doubt.", "PBEsol": -7.274, "r²SCAN+rVV10": -6.284, "RPBE": -5.794}, {"member": "2 Ru layers", "r²SCAN+rVV10": -5.324, "PBEsol": -6.367, "RPBE": -4.861}, {"member": "1 Ag layer", "note": "Its own record lists a doubt.", "PBEsol": -3.231, "r²SCAN+rVV10": -2.92, "RPBE": -2.122}, {"member": "2 Ag layers", "note": "Its own record lists a doubt.", "PBEsol": -3.064, "r²SCAN+rVV10": -2.707, "RPBE": -2.0}], "agreement": {"margin": 0.02, "all methods": {"on_each_member's_sign": {"agree": 7, "disagree": 0}, "on_each_pair's_order": {"agree": 21, "disagree": 0}}, "PBEsol against r²SCAN+rVV10": {"on_each_member's_sign": {"agree": 7, "disagree": 0}, "on_each_pair's_order": {"agree": 21, "disagree": 0}, "mean_difference": -0.647, "mean_absolute_difference_as_percent_of_the_mean_size": 14.9, "mean_absolute_difference_in_changes_between_members_as_percent_of_their_mean_size": 22.7}, "RPBE against r²SCAN+rVV10": {"on_each_member's_sign": {"agree": 7, "disagree": 0}, "on_each_pair's_order": {"agree": 21, "disagree": 0}, "mean_difference": 0.742, "mean_absolute_difference_as_percent_of_the_mean_size": 17.1, "mean_absolute_difference_in_changes_between_members_as_percent_of_their_mean_size": 16.6}}}, {"quantity": "barrier for exchange with a surface atom, in eV", "methods_and_checks": ["Plane-wave PAW in the DFT code. Sites and paths were searched on a learned potential that was corrected to each member's first method, and were converged in every semilocal one, while any hybrid's values are single points. In an exchange the adatom takes a surface atom's place, and that atom becomes the adatom. On flat faces, mostly of metals, r²SCAN+rVV10's barriers have a median error of 26% against 87 measurements, which misses our mark of 20%. No strained, capped, alloyed or partly covered metal was among them."], "members": [{"member": "1 Cu layer", "note": "Its own record lists a doubt, and the adatom is only metastable on the surface. A rearranged structure has an adsorption energy of -4.67 eV in r²SCAN+rVV10.", "r²SCAN+rVV10": 0.058, "PBEsol": 0.004, "RPBE": 0.039}, {"member": "1 Ru layer", "note": "Its own record lists a doubt.", "PBEsol": 1.339, "r²SCAN+rVV10": 1.118, "RPBE": 1.056}], "agreement": {"margin": 0.02, "all methods": {"on_each_member's_sign": {"agree": 1, "disagree": 0, "too_close_to_tell": 1}, "on_each_pair's_order": {"agree": 1, "disagree": 0}}, "PBEsol against r²SCAN+rVV10": {"on_each_member's_sign": {"agree": 1, "disagree": 0, "too_close_to_tell": 1}, "on_each_pair's_order": {"agree": 1, "disagree": 0}, "mean_difference": 0.0835, "mean_absolute_difference_as_percent_of_the_mean_size": 23.4, "mean_absolute_difference_in_changes_between_members_as_percent_of_their_mean_size": 25.9}, "RPBE against r²SCAN+rVV10": {"on_each_member's_sign": {"agree": 2, "disagree": 0}, "on_each_pair's_order": {"agree": 1, "disagree": 0}, "mean_difference": -0.0405, "mean_absolute_difference_as_percent_of_the_mean_size": 6.9, "mean_absolute_difference_in_changes_between_members_as_percent_of_their_mean_size": 4.1}}}]}